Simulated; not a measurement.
{"formula": "Y4Co2InGe4", "space_group": "C2/m", "property": "surface energy and work function", "of": {"face": "(0 1 0)", "termination": "Y4Co2InGe4, with Y4Co2InGe4 at 2.12 Å beneath it as cut"}, "method": {"name": "r²SCAN on a slab", "program": "dft", "known_error": "In our r²SCAN tests on four faces of Fe and Ni, work functions were 0.25 to 1.0 eV too low, and Fe's mean surface energy matched measurement; other magnets' are untested."}, "notes": ["The slab was started in the crystal's magnetic order, and no other was tried at the face.", "The surface stress is rough: in our test on one face of a metal, it went from 0.8 to 1.9 N/m with the mesh and the thickness.", "The moments are sizes, for each element's outermost atoms, however deep those lie. Each is within a sphere whose radius is about 0.4 of its atom's shortest bond, so a change in that bond at the face changes the value by that alone.", "The cut breaks 19.4 Y–Ge (2.93 to 3.19 Å), 7.7 Y–In (3.29 to 3.41 Å), 3.9 Co–Ge (2.40 Å), 3.9 Y–Co (3.02 Å) and 1.9 Y–Y (3.54 Å) bonds per nm², for the two new faces together.", "The slab is bare and stoichiometric. A learned potential (PET-OMat) chose its cut and starting positions, from which r²SCAN relaxed it. A reconstruction may have been missed, and no other thickness was tried.", "The remaining notes are on the crystal's structure and ground state.", "r²SCAN can give a metal moments that are too large, or that the real one lacks, and can choose the wrong order."], "values": {"surface_energy_J_per_m2": 1.65, "work_function_eV": 3.95, "tensile_surface_stress_averaged_over_directions_N_per_m": 1.4, "outer_atoms_move_out_from_slab_middle_A": {"Y": -0.02, "Co": -0.21, "In": -0.01, "Ge": {"least": 0.01, "greatest": 0.21}}, "moment_within_spheres_of_topmost_atoms_μB": {"Co": 1.33}, "their_moment_within_spheres_in_the_crystal_μB": {"Co": 1.27}}, "structure": {"cell": {"a": 15.409, "b": 4.237, "c": 7.06, "beta": 108.38}, "sites": [["Y", "4i", 0.3468, 0, 0.0575], ["Y", "4i", 0.4079, 0, 0.6087], ["Co", "4i", 0.2196, 0, 0.6302], ["In", "2a", 0, 0, 0], ["Ge", "4i", 0.0679, 0, 0.6588], ["Ge", "4i", 0.2062, 0, 0.2704]], "relaxed_in": "r²SCAN", "starting_structure": "a calculated one from the Open Quantum Materials Database", "slab": {"atoms": 66, "thickness_A": 12.7, "surface_cell": {"a": 7.06, "b": 14.79, "gamma": 81.4}}}, "ground_state": {"method": "r²SCAN", "program": "dft", "energy_above_hull_meV_per_atom": 0, "magnetic_order": "antiferromagnetic"}, "run_times": {"this_property": ["The learned potential PET-OMat, first guess at the structure, which DFT may not use (22 atoms): 5 s on 4 vCPUs (AMD EPYC).", "The learned potential PET-OMat, screening and relaxations of candidate slabs, 4 runs: from 9 s (at most 104 atoms) to 5.7 min (at most 96 atoms, 14 faces) on 16 vCPUs, summing to 7.0 min.", "r²SCAN relaxation in a fixed cell, 4 runs (spin-polarised, cell with vacuum): from 2.8 min (22 atoms, 54 k-points, 5 steps) to 7.1 min (66 atoms, 18 k-points, 6 steps) on 16 vCPUs (Intel Xeon), summing to 21 min.", "r²SCAN single point, 8 runs (spin-polarised): from 83 s (44 atoms, 260 k-points) to 9.3 min (66 atoms, 32 k-points, cell with vacuum) on 16 vCPUs, summing to 35 min.", "Together these used 17 vCPU-hours.", "These runs were for 4 cuts of its faces together."]}}